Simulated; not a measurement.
{"formula": "Fr3Mn2O8", "space_group": "R-3m", "property": "electric field gradients and quadrupole couplings", "method": {"name": "r²SCAN+U (U = 1.7 eV on Mn)", "program": "dft", "known_error": "In our tests on 74 crystals, none a known magnet or with a U, 83 quadrupole couplings lay typically 10% from the measured ones, but small ones can be far off, and in four salts with nearly degenerate d orbitals Fe's Mössbauer splittings were mostly 1.6 to 3 times too large."}, "notes": ["The gradients are for atoms at rest. Vzz is the tensor's principal value of largest size. A coupling is the size of eQVzz/h, for the isotope's tabulated quadrupole moment Q (Stone, IAEA, INDC(NDS)-0833, 2021). A site's number counts its element's sites in the structure's order.", "We haven't compared a gradient at Fr1 and Fr2 with measurement, so the known error doesn't cover it.", "The gradients are those of the magnetic state, whose order, uneven filling of the orbitals or slight distortion can give a site a gradient or an asymmetry that the structure's symmetry forbids. Where it makes a site's atoms differ, the largest is given. An NQR line leaves out the hyperfine field of that order, which would split it.", "The values leave out spin–orbit coupling.", "The remaining notes are on the crystal's structure and ground state.", "Nearly all the compounds of Fr from which the hull is built are copies of like elements' compounds, so a missing competing phase is likelier than usual.", "r²SCAN+U can choose the wrong magnetic order, or give one to a crystal that really has none."], "caution": "The crystal's structure or ground state is in some doubt; see the notes after the results.", "values": {"sites": {"Fr1": {"Vzz_1e21_V_per_m2": -18.0, "asymmetry": 0.06}, "Fr2": {"Vzz_1e21_V_per_m2": 2.53, "asymmetry": 0.79}, "Mn": {"Vzz_1e21_V_per_m2": 5.2, "asymmetry": 0.03, "Vzz_axis": "at 55° to its shortest bond (to O)", "isotope": "55Mn", "quadrupole_coupling_size_MHz": 41.5, "highest_NQR_line_MHz": 12.4}, "O1": {"Vzz_1e21_V_per_m2": 5.23, "asymmetry": 0.67, "isotope": "17O", "quadrupole_coupling_size_MHz": 3.24, "highest_NQR_line_MHz": 0.905}, "O2": {"Vzz_1e21_V_per_m2": 5.6, "asymmetry": 0.37, "isotope": "17O", "quadrupole_coupling_size_MHz": 3.47, "highest_NQR_line_MHz": 1.01}}}, "structure": {"cell": {"a": 6.298, "c": 23.663}, "sites": [["Fr", "3a", 0, 0, 0], ["Fr", "6c", 0, 0, 0.2068], ["Mn", "6c", 0, 0, 0.4095], ["O", "6c", 0, 0, 0.3414], ["O", "18h", 0.1401, 0.8599, 0.5676]], "relaxed_in": "r²SCAN+U (U = 1.7 eV on Mn)", "starting_structure": "a guess, made by putting other elements into another crystal's structure, with its cell estimated from like compounds, by learned potentials and a fit to DFT's volumes"}, "ground_state": {"method": "r²SCAN+U", "program": "dft", "energy_above_hull_meV_per_atom": 27, "magnetic_order": "ferromagnetic", "kind_of_order_is_decided_in_this_method": false}, "notes_on_the_results": {"notes": ["By Löwdin's projections, Mn's d orbitals hold 5.16 electrons, and dxy + dx²−y² − (dxz + dyz)/2 − dz² is +0.17, with z along the axis of Vzz. These counts move charge from anions to cations, so they compare only between sites with like neighbours, and to about 0.03 electron. A positive imbalance makes Vzz more positive, but uneven p orbitals, which aren't counted, often outweigh it.", "At Fr1, Fr2, O1 and O2, a coarser mesh of k-points may change the gradient by up to a quarter, or by 0.04 × 10²¹ V/m² where it is small.", "The remaining notes are on the crystal's structure and ground state.", "The magnetic order is undecided, since the lowest states are too close to rank with confidence.", "In its magnetic order, a distortion strains the crystal by up to 0.5% and shifts atoms by up to 0.03 Å, which is averaged out in the structure that is given.", "The electrons with a U may settle in several states, and this is the lowest that a search found in this cell.", "The crystal comes out as a metal with its U, which suits insulators: a U favours moments, and an order of charges or orbitals that would open a gap can be missed."]}, "run_times": {"this_property": ["r²SCAN+U single point with electric field gradients, 2 runs (13 atoms, spin-polarised): 48 s (330 k-points) and 2.1 min (700 k-points) on 16 vCPUs (Intel Xeon).", "r²SCAN+U single point (13 atoms, 8×8×8 k-mesh, spin-polarised): 65 s on 16 vCPUs (AMD EPYC).", "Together these used 65 vCPU-minutes."]}}